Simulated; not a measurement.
{"series": "Responses to fields and strains: AlN with 4 Zn on cation sites and 4 X on cation sites, in a cell of 48 formula units, as a film at +3% strain", "what_changes": "the element X", "about": "These values are gathered from the members' own records, and the series may have further members that aren't given here. A pair of members is compared in the methods that have both. The methods disagree on it if two put it in opposite orders, each by more than any stated margin, and it's otherwise too close to tell if one is within that margin. Signs are counted likewise. A percentage is null where the mean size is within the margin. Agreement between methods doesn't show that they're right.", "quantities": [{"quantity": "the wurtzite phase's static permittivity along c", "methods_and_checks": ["DFT, for one domain at 0 K, from structures that the learned potential PET-MAD proposed. Each functional has its own relaxations. Against measurements, the static permittivity of stress-free cells in r²SCAN+rVV10 had errors of −35 to +15% (9 values) in AlN and its alloys."], "members": [{"member": "Ti", "r²SCAN+rVV10": 12.84, "r²SCAN": 12.82, "PBEsol": 14.04, "LDA": 13.72}, {"member": "Zr", "r²SCAN+rVV10": 12.76, "r²SCAN": 12.77, "PBEsol": 13.92, "LDA": 13.56}, {"member": "Hf", "r²SCAN+rVV10": 12.35, "r²SCAN": 12.35, "PBEsol": 13.44, "LDA": 13.08}, {"member": "Si", "r²SCAN+rVV10": 10.18, "r²SCAN": 10.18, "PBEsol": 11.03, "LDA": 10.72}], "agreement": {"margin": 0.05, "all methods": {"on_each_member's_sign": {"agree": 4, "disagree": 0}, "on_each_pair's_order": {"agree": 5, "disagree": 0, "too_close_to_tell": 1}}, "r²SCAN against r²SCAN+rVV10": {"on_each_member's_sign": {"agree": 4, "disagree": 0}, "on_each_pair's_order": {"agree": 5, "disagree": 0, "too_close_to_tell": 1}, "mean_difference": -0.0025, "mean_absolute_difference_as_percent_of_the_mean_size": 0.1, "mean_absolute_difference_in_changes_between_members_as_percent_of_their_mean_size": 1.1}, "PBEsol against r²SCAN+rVV10": {"on_each_member's_sign": {"agree": 4, "disagree": 0}, "on_each_pair's_order": {"agree": 6, "disagree": 0}, "mean_difference": 1.07, "mean_absolute_difference_as_percent_of_the_mean_size": 8.9, "mean_absolute_difference_in_changes_between_members_as_percent_of_their_mean_size": 13.3}, "LDA against r²SCAN+rVV10": {"on_each_member's_sign": {"agree": 4, "disagree": 0}, "on_each_pair's_order": {"agree": 6, "disagree": 0}, "mean_difference": 0.738, "mean_absolute_difference_as_percent_of_the_mean_size": 6.1, "mean_absolute_difference_in_changes_between_members_as_percent_of_their_mean_size": 13.0}}}, {"quantity": "the wurtzite phase's e33, in C/m²", "methods_and_checks": ["DFT, for one domain at 0 K, from structures that the learned potential PET-MAD proposed. Each functional has its own relaxations. Against measurements, the constants e of stress-free cells in r²SCAN+rVV10 had errors of −13 to +24% (14 values) in AlN and its alloys."], "members": [{"member": "Ti", "r²SCAN+rVV10": 2.54, "r²SCAN": 2.45, "PBEsol": 2.73, "LDA": 2.83}, {"member": "Zr", "r²SCAN+rVV10": 2.53, "r²SCAN": 2.44, "PBEsol": 2.72, "LDA": 2.82}, {"member": "Hf", "r²SCAN+rVV10": 2.53, "r²SCAN": 2.44, "PBEsol": 2.7, "LDA": 2.8}, {"member": "Si", "r²SCAN+rVV10": 2.03, "r²SCAN": 1.96, "PBEsol": 2.16, "LDA": 2.23}], "agreement": {"margin": 0.015, "all methods": {"on_each_member's_sign": {"agree": 4, "disagree": 0}, "on_each_pair's_order": {"agree": 3, "disagree": 0, "too_close_to_tell": 3}}, "r²SCAN against r²SCAN+rVV10": {"on_each_member's_sign": {"agree": 4, "disagree": 0}, "on_each_pair's_order": {"agree": 3, "disagree": 0, "too_close_to_tell": 3}, "mean_difference": -0.085, "mean_absolute_difference_as_percent_of_the_mean_size": 3.5, "mean_absolute_difference_in_changes_between_members_as_percent_of_their_mean_size": 3.9}, "PBEsol against r²SCAN+rVV10": {"on_each_member's_sign": {"agree": 4, "disagree": 0}, "on_each_pair's_order": {"agree": 3, "disagree": 0, "too_close_to_tell": 3}, "mean_difference": 0.17, "mean_absolute_difference_as_percent_of_the_mean_size": 7.1, "mean_absolute_difference_in_changes_between_members_as_percent_of_their_mean_size": 13.1}, "LDA against r²SCAN+rVV10": {"on_each_member's_sign": {"agree": 4, "disagree": 0}, "on_each_pair's_order": {"agree": 3, "disagree": 0, "too_close_to_tell": 3}, "mean_difference": 0.263, "mean_absolute_difference_as_percent_of_the_mean_size": 10.9, "mean_absolute_difference_in_changes_between_members_as_percent_of_their_mean_size": 19.0}}}, {"quantity": "the wurtzite phase's d33 with its plane clamped, in pm/V", "methods_and_checks": ["DFT, for one domain at 0 K, from structures that the learned potential PET-MAD proposed. Each functional has its own relaxations. Against measurements, the constants d of stress-free cells in r²SCAN+rVV10 had errors of −22 to +28% (9 values) in AlN and its alloys."], "members": [{"member": "Ti", "r²SCAN+rVV10": 10.46, "r²SCAN": 10.0, "PBEsol": 12.67, "LDA": 12.72}, {"member": "Zr", "r²SCAN+rVV10": 10.55, "r²SCAN": 10.09, "PBEsol": 12.76, "LDA": 12.74}, {"member": "Hf", "r²SCAN+rVV10": 10.58, "r²SCAN": 10.12, "PBEsol": 12.71, "LDA": 12.64}, {"member": "Si", "r²SCAN+rVV10": 6.88, "r²SCAN": 6.64, "PBEsol": 8.1, "LDA": 8.01}], "agreement": {"margin": 0.05, "all methods": {"on_each_member's_sign": {"agree": 4, "disagree": 0}, "on_each_pair's_order": {"agree": 3, "disagree": 1, "too_close_to_tell": 2}}, "r²SCAN against r²SCAN+rVV10": {"on_each_member's_sign": {"agree": 4, "disagree": 0}, "on_each_pair's_order": {"agree": 5, "disagree": 0, "too_close_to_tell": 1}, "mean_difference": -0.405, "mean_absolute_difference_as_percent_of_the_mean_size": 4.2, "mean_absolute_difference_in_changes_between_members_as_percent_of_their_mean_size": 5.9}, "PBEsol against r²SCAN+rVV10": {"on_each_member's_sign": {"agree": 4, "disagree": 0}, "on_each_pair's_order": {"agree": 4, "disagree": 0, "too_close_to_tell": 2}, "mean_difference": 1.94, "mean_absolute_difference_as_percent_of_the_mean_size": 20.2, "mean_absolute_difference_in_changes_between_members_as_percent_of_their_mean_size": 27.3}, "LDA against r²SCAN+rVV10": {"on_each_member's_sign": {"agree": 4, "disagree": 0}, "on_each_pair's_order": {"agree": 3, "disagree": 1, "too_close_to_tell": 2}, "mean_difference": 1.91, "mean_absolute_difference_as_percent_of_the_mean_size": 19.9, "mean_absolute_difference_in_changes_between_members_as_percent_of_their_mean_size": 31.5}}}, {"quantity": "the wurtzite phase's thickness coupling kt², in %", "methods_and_checks": ["DFT, for one domain at 0 K, from structures that the learned potential PET-MAD proposed. Each functional has its own relaxations. Against measurements, the coupling of stress-free cells in r²SCAN+rVV10 had errors of −4 to +94% (7 values) in AlN and its alloys."], "members": [{"member": "Ti", "r²SCAN+rVV10": 18.9, "r²SCAN": 17.8, "PBEsol": 21.8, "LDA": 22.9}, {"member": "Zr", "r²SCAN+rVV10": 19.1, "r²SCAN": 17.9, "PBEsol": 22.0, "LDA": 23.0}, {"member": "Hf", "r²SCAN+rVV10": 19.6, "r²SCAN": 18.4, "PBEsol": 22.4, "LDA": 23.4}, {"member": "Si", "r²SCAN+rVV10": 13.4, "r²SCAN": 12.6, "PBEsol": 15.2, "LDA": 15.9}], "agreement": {"margin": 0.15, "all methods": {"on_each_member's_sign": {"agree": 4, "disagree": 0}, "on_each_pair's_order": {"agree": 5, "disagree": 0, "too_close_to_tell": 1}}, "r²SCAN against r²SCAN+rVV10": {"on_each_member's_sign": {"agree": 4, "disagree": 0}, "on_each_pair's_order": {"agree": 5, "disagree": 0, "too_close_to_tell": 1}, "mean_difference": -1.08, "mean_absolute_difference_as_percent_of_the_mean_size": 6.1, "mean_absolute_difference_in_changes_between_members_as_percent_of_their_mean_size": 6.9}, "PBEsol against r²SCAN+rVV10": {"on_each_member's_sign": {"agree": 4, "disagree": 0}, "on_each_pair's_order": {"agree": 6, "disagree": 0}, "mean_difference": 2.6, "mean_absolute_difference_as_percent_of_the_mean_size": 14.6, "mean_absolute_difference_in_changes_between_members_as_percent_of_their_mean_size": 18.1}, "LDA against r²SCAN+rVV10": {"on_each_member's_sign": {"agree": 4, "disagree": 0}, "on_each_pair's_order": {"agree": 5, "disagree": 0, "too_close_to_tell": 1}, "mean_difference": 3.55, "mean_absolute_difference_as_percent_of_the_mean_size": 20.0, "mean_absolute_difference_in_changes_between_members_as_percent_of_their_mean_size": 24.5}}}, {"quantity": "the wurtzite phase's C33, in GPa", "methods_and_checks": ["DFT, for one domain at 0 K, from structures that the learned potential PET-MAD proposed. Each functional has its own relaxations. Against measurements, the stiffness of stress-free cells in r²SCAN+rVV10 had errors of −16 to +14% (19 values) in AlN and its alloys."], "members": [{"member": "Ti", "r²SCAN+rVV10": 243.0, "r²SCAN": 246.0, "PBEsol": 215.0, "LDA": 223.0}, {"member": "Zr", "r²SCAN+rVV10": 240.0, "r²SCAN": 242.0, "PBEsol": 213.0, "LDA": 221.0}, {"member": "Hf", "r²SCAN+rVV10": 239.0, "r²SCAN": 241.0, "PBEsol": 212.0, "LDA": 221.0}, {"member": "Si", "r²SCAN+rVV10": 294.0, "r²SCAN": 296.0, "PBEsol": 267.0, "LDA": 279.0}], "agreement": {"margin": 1.5, "all methods": {"on_each_member's_sign": {"agree": 4, "disagree": 0}, "on_each_pair's_order": {"agree": 5, "disagree": 0, "too_close_to_tell": 1}}, "r²SCAN against r²SCAN+rVV10": {"on_each_member's_sign": {"agree": 4, "disagree": 0}, "on_each_pair's_order": {"agree": 5, "disagree": 0, "too_close_to_tell": 1}, "mean_difference": 2.25, "mean_absolute_difference_as_percent_of_the_mean_size": 0.9, "mean_absolute_difference_in_changes_between_members_as_percent_of_their_mean_size": 1.8}, "PBEsol against r²SCAN+rVV10": {"on_each_member's_sign": {"agree": 4, "disagree": 0}, "on_each_pair's_order": {"agree": 5, "disagree": 0, "too_close_to_tell": 1}, "mean_difference": -27.2, "mean_absolute_difference_as_percent_of_the_mean_size": 10.7, "mean_absolute_difference_in_changes_between_members_as_percent_of_their_mean_size": 1.8}, "LDA against r²SCAN+rVV10": {"on_each_member's_sign": {"agree": 4, "disagree": 0}, "on_each_pair's_order": {"agree": 5, "disagree": 0, "too_close_to_tell": 1}, "mean_difference": -18.0, "mean_absolute_difference_as_percent_of_the_mean_size": 7.1, "mean_absolute_difference_in_changes_between_members_as_percent_of_their_mean_size": 9.5}}}]}